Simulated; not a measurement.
{"fragment": "IrH(PF3)3", "formula": "IrP3HF9", "face": "Ir(111)", "about": "Part of a network of reactions for the thermal atomic layer deposition of Ir on itself. The slab was cut from the crystal at rev-vdW-DF2's lattice (a = 3.859 Å), and is 11.1 Å thick, with its lowest 67% of atoms held. In rev-vdW-DF2's tests of this slab with Cl, CO and an adatom, a finer k-mesh than the energies' moved an energy of adsorption by up to 0.02 eV (1.0%), a wider cell (where the site was the same) by 0.05 eV (2.3%), and more held layers by 0.06 eV (2.9%), where the percentages are of those energies' mean size.", "method": "Plane-wave PAW DFT. rev-vdW-DF2 made the structures and vibrations, from starts that learned potentials proposed, and r²SCAN+rVV10, optB88-vdW and RPBE are single points on those structures. optB88-vdW is close kin to rev-vdW-DF2, so their agreement shows little, and RPBE has no dispersion, so it binds large fragments too weakly. A star marks what is adsorbed. Each fragment is alone in its cell on a clean face, where a film that grows is crowded and rough. Energies are electronic, with no zero-point energy unless they say so. The slab is Ir150, with its lowest 100 atoms held, in a cell of 1.61 nm² by 30 Å, with a dipole correction. Its k-mesh is 2×2 shifted for structures and 3×3 shifted for energies, which are extrapolated from a Gaussian smearing of 0.2 eV. Each energy had a search for lower electronic states. rev-vdW-DF2's also tested for a magnet, and the other methods have spin only where it found one. Free molecules and solids were relaxed in rev-vdW-DF2 too, in cells and meshes of their own, and each method has one cutoff for them and the slab. Atoms count as bonded within 1.22 times the sum of their covalent radii plus 0.1 Å, and hollows of different stacking aren't told apart. Wavenumbers are with the slab held still, so by the reduced mass the stretch of a bond to one of its atoms is too low, by up to about half where that atom is much the lighter.", "search": "The learned potential PET-MAD relaxed 112 starts, which were made by docking it at random sites. It then tried 96 changes to the lowest. Another learned potential relaxed 144 more starts. DFT relaxed 2 of the proposed structures.", "known_errors": ["Against 9 binding energies of H, O and small molecules on Ru, Rh and Ir, derived from measurements, the mean absolute error was 0.33 eV (29% of the mean size) in rev-vdW-DF2, 0.49 (43%) in r²SCAN+rVV10, 0.33 (29%) in optB88-vdW and 0.29 (25%) in RPBE. In rev-vdW-DF2, all of them were too strong. RPBE's error is mostly that of NH₃ and two alkanes, which it binds too weakly or not at all. In rev-vdW-DF2, 7 differences between them of over 0.2 eV (0.61 on average) were 25% off, and 100% had the right sign. So rev-vdW-DF2 missed our pass mark (0.2 eV and 25%, with differences under 50% off and 85% right in sign). Trends between faces are barely tested. No measured case had a halogen, a precursor or a large ligand, or was on Mo or a compound.", "In all 26 whole reactions that were checked against tabulated enthalpies (of metal halides, carbonyls and RuO₄), all four methods put the way from the gaseous precursor to the film too far uphill, by a mean 1.6 to 1.9 eV a molecule (47% to 57% of the mean size). Their spread doesn't show this error, and how it's shared among the steps is unknown.", "A random 75 early fragments were searched again, about three times as hard and from another seed. In rev-vdW-DF2 that found a state over 0.1 eV lower (3% of a mean formation energy) in 6 of them, by at most 0.8 eV. The larger ones among them had had about 50 to 65 starts on PET-MAD, where later ones have 112."], "first_starts_that_became_something_else_on_PET-MAD": {"IrH(PF3)2* + PF3*": 18, "IrH(PF2)(PF3)2* + F*": 16, "IrH(PF2)(PF3)* + PF3* + F*": 7, "Ir(PF3)3* + H*": 7, "others": 29}, "formation_energy_eV": {"reaction": "Ir(solid) + 9 HF(g) + 3 PH3(g) → IrH(PF3)3* + 8.5 H2(g)", "rev-vdW-DF2": -8.22, "r²SCAN+rVV10": -9.6, "optB88-vdW": -8.71, "RPBE": -5.21, "range": "4.39 eV, 55% of their mean size (1.38 eV without RPBE)", "signs": "agree"}, "in_rev-vdW-DF2": {"bonded": "Ir to 3 Ir; P to 1 Ir; H to 1 Ir", "bonds_to_the_slab_Å": {"Ir1–Ir(s)": [2.62, 2.63, 3.04], "P3–Ir(s)": [2.51], "H14–Ir(s)": [1.71]}, "own_bonds_Å": {"Ir1–P3": 2.35, "F2–P3": 1.64, "P3–F4": 1.59, "P3–F5": 1.59, "Ir1–P7": 2.22, "F6–P7": 1.57, "P7–F8": 1.57, "P7–F9": 1.57, "Ir1–P11": 2.22, "F10–P11": 1.57, "P11–F12": 1.57, "P11–F13": 1.57, "Ir1–H14": 1.95}, "bader_charge_e": 0.02, "bader_charges_e": {"Ir1": -0.08, "F2": -0.79, "P3": 2.31, "F4": -0.8, "F5": -0.8, "F6": -0.78, "P7": 2.52, "F8": -0.79, "F9": -0.8, "F10": -0.78, "P11": 2.52, "F12": -0.8, "F13": -0.79}, "work_function_eV": {"clean": 5.75, "with_it": 5.76}, "d_band_centre_of_the_bonded_atoms_when_clean_eV": -2.13, "largest_move_of_a_slab_atom_Å": 0.2, "wavenumbers_cm-1": "26 29 35 41 43 58 65 65 69 85 114 129 162 193 200 205 212 221 235 242 267 302 347 358 359 368 426 486 490 504 533 654 704 746 802 816 844 844 855 860 881 1533", "poses_and_their_eV_above_it_on_the_structures_mesh": [["Ir to 3 Ir; P to 1 Ir; H to 1 Ir", 0.0], ["Ir to 3 Ir; H to 1 Ir", 0.01]], "structure_Å": "Ir1 0.00 0.00 2.20; F2 0.00 2.06 4.32; P3 0.00 2.30 2.69; F4 -1.28 3.23 2.86; F5 1.27 3.24 2.86; F6 -1.47 -0.56 5.09; P7 -1.71 -0.42 3.55; F8 -2.92 0.57 3.59; F9 -2.50 -1.76 3.32; F10 1.48 -0.54 5.09; P11 1.72 -0.41 3.54; F12 2.50 -1.75 3.32; F13 2.93 0.59 3.57; H14 0.00 -1.90 1.78; Ir(s) 0.00 -2.20 0.10; Ir(s) -1.44 0.15 0.01; Ir(s) 1.44 0.16 0.01; Ir(s) -0.01 2.50 0.20"}, "run_times": ["a search for a fragment's poses with the learned potential PET-MAD (164 atoms): 2,055 s on 16 vCPUs (AMD EPYC).", "relaxations with a learned potential, and not DFT (164 atoms): 17 s on one shared H100.", "rev-vdW-DF2 relaxation of a slab, 3 runs (150 to 164 atoms): 177 to 1,436 s each on 16 vCPUs (AMD EPYC).", "a run of the DFT code that needed more memory, 3 runs (150 to 164 atoms): 260 to 384 s each on 16 vCPUs (AMD EPYC).", "rev-vdW-DF2 single point on a slab, with a search for lower electronic states, 3 runs (150 to 164 atoms): 940 to 1,061 s each on 32 vCPUs (AMD EPYC, Intel Xeon).", "r²SCAN+rVV10 single point on a slab, with a search for lower electronic states, 2 runs (150 to 164 atoms): 475 to 560 s each on 16 vCPUs (AMD EPYC).", "optB88-vdW single point on a slab, with a search for lower electronic states, 2 runs (150 to 164 atoms): 189 to 213 s each on 16 vCPUs (AMD EPYC).", "RPBE single point on a slab, with a search for lower electronic states, 2 runs (150 to 164 atoms): 123 to 352 s each on 16 vCPUs (AMD EPYC, Intel Xeon).", "rev-vdW-DF2 single point on a slab, with a search for lower electronic states (150 atoms): 111 s on 16 vCPUs (AMD EPYC).", "rev-vdW-DF2 force constants of an adsorbate by finite differences in the DFT code, 3 runs (164 atoms): 1,627 to 1,901 s each on 16 vCPUs (AMD EPYC)."]}